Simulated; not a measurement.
{"film": "amorphous InGaZnO₄ (cooled at 3 K/ps)", "defect": "an oxygen vacancy", "series": "Oxygen vacancies in amorphous InGaZnO₄ (cooled at 3 K/ps), from site to site", "method": "Plane-wave PAW DFT in our DFT code, at the one k-point (¼, ¼, ¼) and at the film's own fixed lattice. r²SCAN found the structures, with the middle of a smooth cutoff at 330 eV in the searches and then at 540 eV. HSE06, DD-PBE0 and HISS are single points at those structures, at 510 eV. DD-PBE0 has 1/ε∞ = 0.275 of exact exchange, by the film's calculated ε∞, and HISS is a double range-separated hybrid. An even number of electrons was relaxed without spin, and then tested for a lower magnetic state in r²SCAN, but in the hybrids only at saddles with a narrow gap. \"HSE06, relaxed\" is no single point, but has each structure converged again in HSE06. At each charge DFT relaxed starting structures about the site, and for a full shell that stayed there a learned potential proposed more. The lowest form at the site was taken, which needn't be the lowest in the cell. Where hops were searched, it then settled, step by step, into any lower minimum that it reaches with its electrons kept, either over less than 0.2 eV or, if that minimum is no hop away, by a way no higher than its lowest hop. Values are for the settled form unless they say otherwise. A vacancy lies at that O site of the perfect film which is left over when all O are matched to those by the least movement, so it can move while trapped electrons stay on some of the same metals. An ionised one often settles at another site, and its main level then includes that move. Annealing, which wasn't done, would let an ionised one find lower sites and the glass close up further about it, and so raise its levels. A formation energy has the Fermi level at the conduction edge, counts O from ½O₂ and H from ½H₂ at rest, and has Kumagai and Oba's correction for a charge's images. A level (q/q′) is the Fermi level at which those charges tie. Levels are counted from the same method's conduction edge in the perfect cell, with its atoms at rest, so a negative one is in the gap and a positive one in the band. That edge is at Γ, from a 2×2×2 mesh. Electrons that spread over more than a quarter of the atoms are the band's, and give no value. Atoms' shares and charges, lengths and harmonic wavenumbers are r²SCAN's. A free energy adds the ideal gas and three modes for each atom that comes or goes, and no other change in the film's vibrations or edges. To see whether the glass itself had relaxed, each full shell's form was undone, with any missing O put back in the best of up to 25 holes. A form one hop away wasn't, and may include such a gain. It's the end of one of the lowest few hops, and others may end lower. In, Ga and Zn count as bonded to O within 2.65, 2.35 and 2.5 Å, and to H within 2.45, 2.2 and 2.25. A bond to O is broken or made if it passes that by 0.15 Å on both sides. Coordinates are in Å from the O, the vacant site, the H or the middle of two H.", "film's_making": "The film is modelled by 8 cubic, periodic and stoichiometric cells of 168 atoms, with no surface and no hydrogen of their own. A learned potential cooled each from a melt, at 3 K/ps from 1,900 to 700 K, at no pressure. r²SCAN relaxed the cells to zero pressure, though a cube keeps a shear stress of about 1 GPa, and aged them: it put a vacancy (neutral, and +2) or a proton at each O, or a hydride beside each metal atom, relaxed, undid that and relaxed again, and kept any form that was over 0.04 eV lower with no O–O or metal–metal bond. A wider search can still find lower ones. A sputtered or ALD film isn't made so, and its structure may differ.", "known_errors": "At 34 sites r²SCAN's search was repeated with twice the effort and another seed. Of their 60 forms, 49 kept their energy within 0.05 eV. Seven came out lower, by up to 0.4 eV (about 30% of r²SCAN's gap), and four higher, by up to 0.75. Forms in five compositions were relaxed again in cells eight times as large, in r²SCAN at the lower cutoff and with no new search. Some bare vacancies then gave their electrons to the band, and fell by 0.4 to 1.5 eV (30% of r²SCAN's gap or more), so the small cell can hold forms that a film wouldn't. They were all three neutral ones whose filled level lay within 0.3 eV of the conduction edge, three of 13 from there to 0.7, and seven of nine at +1 within 0.6, but none of 13 deeper forms. With electrons kept at the defect, 39 levels moved by 0.05 eV (root mean square; 4% of that gap), and 81 formation energies by 0.06, but 20 others, in which more than five atoms move over 0.5 Å, by 0.18 (15%). At the same structures, 16 r²SCAN levels differed in VASP by 0.04 eV, and 40 formation energies by 0.07 (root mean squares; 3 and 5% of the gap). From each method's conduction edge, 29 levels lay on average 0.57 eV higher in r²SCAN than in the RPA with G₀W₀'s edge, and 0.40 higher in HSE06 (19 and 14% of G₀W₀'s gap). DD-PBE0's and HISS's differed from the RPA's by 2 and 5% of it (root mean squares), though their gaps are 17% wider. Where the ionised vacancy barely stays at its site, how far it settles depends on the search. ", "lab_check": "We found no measured thermodynamic level or formation energy of this defect in an amorphous film, so those and their trends with composition are unchecked. In crystalline ZnO, each method makes the vacancy deep, with no stable +1 charge, as is observed. Its filled level's depth there was 32% (1.0 eV) less than its absorption peak's energy in HSE06, which misses our bar of 0.8 eV, and 9 to 11% less in DD-PBE0 and HISS. With no bar set, 53 neutral vacancies' filled levels in amorphous InGaZnO₄ were compared with the mean optical depths of states in two sorts of transistor, which were put down to vacancies only by comparison with DFT. On average HSE06's were 17 and 31% too shallow, DD-PBE0's 36 and 13% too deep, and HISS's within 15%. HSE06's gap of amorphous InGaZnO₄ is 21% under measured ones, and DD-PBE0's and HISS's are 8 to 9% over.", "cell": {"atoms": "In24 Ga24 Zn24 O96", "side_Å": 12.9, "film's_density_g/cm³": 5.88}, "site": "cell 6, site 120 (In2Ga), an O that was chosen at random, apart from its cell's others", "that_O_in_the_perfect_film": {"its_metals_(and_how_many_O_each_has)": "Ga at 1.93 Å (4 O), In at 2.11 Å (5 O), In at 2.20 Å (5 O)", "Bader_charge_e": -1.31, "electron's_potential_energy_over_the_mean_at_O_eV": 0.44, "atoms_within_3.5_Å_xyz": "O 0.00 0.00 0.00; Ga 0.46 0.40 1.83; In -1.53 0.06 -1.44; In 0.41 -2.16 0.08; O 0.55 -1.44 2.16; O -1.13 -2.04 -1.53; O 2.15 1.02 1.69; O -1.07 1.06 2.60; In 2.28 2.05 -0.22; O -3.01 -0.63 -0.07; Zn -2.68 0.22 1.65; O 2.24 -1.94 -1.07; O -1.66 2.08 -1.78; O 0.45 3.14 0.82; O 2.38 0.91 -2.07"}, "cell's_gap_eV": {"r²SCAN": 1.44, "HSE06": 2.57, "DD-PBE0": 3.51, "HISS": 3.5, "HSE06, relaxed": 2.64}, "calculated_static_permittivity_in_the_correction": 12.8, "charges": [{"charge": "+2", "starting_structures": "27, of which 1 went to another place or bonding", "has_settled_at_another_O_site": {"its_metals_(and_how_many_O_each_has)": "Ga at 1.81 Å (4 O), In at 2.15 Å (5 O), In at 2.17 Å (7 O)", "Bader_charge_e": -1.27, "electron's_potential_energy_over_the_mean_at_O_eV": 0.21}, "from_the_chosen_site_Å": 2.92, "film's_change": {"furthest_move": "O by 1.83 Å", "move_over_0.5_Å": "8 O, 1 Zn and 2 In", "bonds_broken": "2 In–O, 1 Ga–O and 3 Zn–O", "bonds_made": "2 In–O, 1 Ga–O and 2 Zn–O"}, "atoms_within_3.5_Å_xyz": "Ga -1.50 -0.54 0.33; O -0.14 -0.66 1.60; O -1.19 -0.22 -1.40; O 1.54 -0.58 -1.24; In 1.51 -1.70 0.51; In -0.19 1.52 -2.02; Zn 0.16 -1.24 -2.47; Zn 0.47 0.77 2.74; O -1.99 -2.31 0.13; O -1.83 2.37 -0.76; O -2.80 0.27 1.32; O 0.82 2.99 -0.70; O 1.78 1.96 1.87; O 3.16 -0.63 1.23", "formation_energy_eV": {"r²SCAN": 2.36, "HSE06": 2.37, "DD-PBE0": 3.14, "HISS": 3.01, "HSE06, relaxed": 2.43}, "of_which_the_images'_correction_in_r²SCAN_eV": 0.42, "formation_energy_at_the_chosen_site,_before_it_settles_eV": {"r²SCAN": 2.5, "HSE06": 2.59, "DD-PBE0": 3.39, "HISS": 3.39, "HSE06, relaxed": 2.66}}, {"charge": "+1", "starting_structures": "3, of which 3 gave electrons to the conduction band", "no_form": "r²SCAN found none here, and the hybrids weren't tried."}, {"charge": "0", "starting_structures": "37, of which 9 gave electrons to the conduction band", "trapped_electrons": {"of_the_highest_filled_level": "In with 3 O has 33% (and gains 0.93 e), In with 4 O has 5% (and gains 0.14 e)", "closest_of_those_metals": "In–In at 2.98 Å, against 3.32 in the perfect film"}, "film's_change": {"furthest_move": "In by 0.72 Å", "move_over_0.5_Å": "1 In and 1 Ga", "bonds_broken": "1 In–O", "bonds_made": "1 Ga–O"}, "atoms_within_3.5_Å_xyz": "In -1.07 0.18 -0.90; In 0.36 -2.26 0.03; O 0.36 -1.31 1.98; Ga 0.61 0.50 2.31; O 2.15 0.93 1.51; O -1.15 -2.01 -1.56; O -2.92 -0.64 0.02; O -1.07 1.13 2.68; In 2.25 2.14 -0.27; O 2.21 -1.94 -1.06; O -1.64 2.03 -1.80; Zn -2.71 0.23 1.73; O 0.45 3.13 0.84; O 2.39 0.90 -2.07", "trapped_electrons'_Kohn–Sham_level_eV": {"r²SCAN": -0.56, "HSE06": -1.09, "DD-PBE0": -1.91, "HISS": -1.52, "HSE06, relaxed": -1.15}, "formation_energy_eV": {"r²SCAN": 3.26, "HSE06": 2.96, "DD-PBE0": 3.0, "HISS": 3.28, "HSE06, relaxed": 2.97}}], "level_(+2/0)_from_the_conduction_edge_eV": {"r²SCAN": 0.45, "HSE06": 0.3, "DD-PBE0": -0.07, "HISS": 0.14, "HSE06, relaxed": 0.27}, "stable_charge_at_the_conduction_edge,_before_any_hop": {"r²SCAN": "+2", "HSE06": "+2", "DD-PBE0": "0", "HISS": "+2", "HSE06, relaxed": "+2"}, "those_methods_agree_on_it": false, "levels_with_every_charge_at_the_chosen_site_eV": {"(+2/0)": {"r²SCAN": 0.38, "HSE06": 0.18, "DD-PBE0": -0.19, "HISS": -0.05, "HSE06, relaxed": 0.16}}, "notes": ["At charge +2, it settled further once its search was pooled with another in this cell.", "At charge +2, the film doesn't go back once the defect is undone, but in r²SCAN stays 0.20 eV over where it began."], "note_on_the_runs": "A run of rough relaxations has up to four, with the time of all and the steps of the longest.", "run_times": ["rough r²SCAN relaxations of a search, in our DFT code, 35 runs (167 to 168 atoms): 52 to 643 s each on 8 vCPUs (AMD EPYC).", "relaxations with a learned potential, and not DFT, 2 runs (167 atoms): 3 s each on one shared H100.", "rough r²SCAN relaxations of a search, in our DFT code, 8 runs (167 to 168 atoms): 260 to 1,551 s each on 4 vCPUs (AMD EPYC, AMD EPYC 9755, Intel Xeon).", "r²SCAN relaxation and single point, in our DFT code, 5 runs (167 to 168 atoms): 176 to 269 s each on 8 vCPUs (AMD EPYC, AMD EPYC 9755).", "single points in HSE06, DD-PBE0, HISS, with the search for lower states, in our DFT code (167 atoms): 49 s on one H100.", "HSE06 relaxation and single point, in our DFT code (167 atoms): 25 s on one H100.", "single points in HSE06, DD-PBE0, HISS, with the search for lower states, in our DFT code, 3 runs (167 to 168 atoms): 42 to 46 s each on one H200.", "HSE06 relaxation and single point, in our DFT code, 3 runs (167 to 168 atoms): 22 to 27 s each on one H200.", "the molecule O₂ in each method, in our DFT code (2 atoms): 256 s on 8 vCPUs (AMD EPYC).", "r²SCAN force constants by finite differences, in our DFT code (168 atoms): 193 s on 8 vCPUs (AMD EPYC).", "single points in r²SCAN, HSE06, DD-PBE0, HISS, with the search for lower states, in our DFT code (168 atoms): 142 s on one H200.", "single points in HSE06, with the search for lower states, in our DFT code (168 atoms): 34 s on one H200."]}